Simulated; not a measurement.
{"formula": "Sc3Cu2Al", "space_group": "P4/mmm", "property": "vacancy", "of": {"defect": "Al vacancy", "charge": 0}, "method": {"name": "r²SCAN supercell, relaxed in a fixed cell", "program": "dft", "known_error": "In 25 pure metals the vacancy's energy was 0.3 eV from the measured one on average and up to 1.1 eV off; no alloy or metallic compound was checked, and of magnetic compounds only two oxides, whose O vacancies were 0.3 and 0.9 eV too high."}, "notes": ["It is in a supercell of 54 atoms that repeats every 9.8 Å.", "In the compound the chemical potential of Al is at most its element's, and wherever it is lower, the vacancy costs less by as much."], "caution": "Some of these results are doubtful; see the notes after them.", "structure": {"cell": {"a": 3.263, "c": 10.018}, "sites": [["Sc", "1a", 0, 0, 0], ["Sc", "2g", 0, 0, 0.319], ["Cu", "2h", 0.5, 0.5, 0.1664], ["Al", "1d", 0.5, 0.5, 0.5]], "relaxed_in": "r²SCAN", "starting_structure": "a calculated one from the Alexandria database"}, "values": {"formation_energy_with_its_atom_put_in_its_element_eV": 1.95, "the_same_with_no_atom_moved_eV": 2.25, "element_as": "fcc Al (space group Fm-3m)", "change_of_net_moment_muB": 0.0}, "ground_state": {"method": "r²SCAN", "program": "dft", "energy_above_hull_meV_per_atom": 6, "magnetic_order": "none"}, "notes_on_the_results": {"notes": ["The energy with no atom moved is rough, since it adds the gain by relaxing as found on the relaxation's coarser k-points.", "Relaxing moves the nearest atoms: 8 Sc by 0.10 Å inwards; 4 Al by 0.09 Å outwards; 2 Cu by 0.15 Å outwards.", "The final run's finer k-points raised the vacancy's energy by 0.09 eV, which is included. A learned potential (PET-OMat) gave DFT its first guess, and found no other low minimum by pushing the atoms around this vacancy."]}, "run_times": {"this_property": ["The learned potential PET-OMat, relaxations of a supercell with a vacancy (53 atoms, 1 defect position): 29 s on 16 vCPUs (Intel Xeon).", "r²SCAN relaxation in a fixed cell, 2 runs (3×3×3 k-mesh, 4 steps): 25 s (53 atoms) and 33 s (54 atoms) on 16 vCPUs (AMD EPYC).", "r²SCAN single point, 4 runs (53 atoms): from 16 s (3×3×3 k-mesh) to 60 s (150 k-points) on 16 vCPUs (AMD EPYC), summing to 2.6 min.", "r²SCAN single point, 2 runs (6 atoms): 6 s (243 k-points) and 13 s (1,350 k-points) on 4 vCPUs (AMD EPYC).", "Together these used 67 vCPU-minutes.", "Its runs, timed or not, include those on the perfect crystal, but not any shared ones behind its element's energy."]}}